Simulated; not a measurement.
{"formula": "TaFeIrAl", "space_group": "F-43m", "property": "plasma frequency and Fermi velocity", "method": {"name": "r²SCAN", "program": "The DFT code and BoltzTraP2 26.3.1", "known_error": "In our tests on 28 metals, its plasma frequencies missed the measured ones by 13% in the median and were mostly too high, most of all in the magnets Fe and FeSn, at 1.7 and 2.6 times the measured."}, "notes": ["BoltzTraP2 interpolated the bands from 432 irreducible k-points. The sums over the Fermi surface are at 300 K, without spin–orbit coupling. The plasma frequency is Drude's, unscreened. All electrons are taken to have one mean free path λ, which isn't calculated. Correlations that make electrons heavier are left out.", "These are the figures of the magnetic order that is given, and can change much with that order.", "The remaining notes are on the crystal's structure and ground state.", "r²SCAN can give a metal moments that are too large, or that the real one lacks, and can choose the wrong order."], "caution": "The crystal's structure or ground state is in some doubt; see the notes after the results.", "values": {"plasma_frequency_eV": 2.73, "rms_fermi_velocity_1e5_m_per_s": 3.82, "resistivity_times_mean_free_path_1e-16_ohm_m2": 26.7}, "structure": {"cell": {"a": 6.111}, "sites": [["Ta", "4a", 0, 0, 0], ["Fe", "4c", 0.25, 0.25, 0.25], ["Ir", "4d", 0.75, 0.75, 0.75], ["Al", "4b", 0.5, 0.5, 0.5]], "relaxed_in": "r²SCAN", "starting_structure": "a calculated one from the Open Quantum Materials Database"}, "ground_state": {"method": "r²SCAN", "program": "dft", "energy_above_hull_meV_per_atom": 0, "magnetic_order": "antiferromagnetic"}, "notes_on_the_results": {"notes": ["On their own k-mesh, these sums have 0.28 states per eV and atom at the Fermi level.", "The remaining notes are on the crystal's structure and ground state.", "In its magnetic order, a distortion strains the crystal by up to 0.4%, which is averaged out in the structure that is given."]}, "run_times": {"this_property": ["r²SCAN single point with band energies, 5 runs (8 atoms, 768 k-points, spin-polarised): from 15 s (bands at 75 k-points) to 36 s (bands at 320 k-points) on 16 vCPUs, summing to 2.0 min.", "BoltzTraP2, band interpolation and Boltzmann transport, 3 runs (8 atoms, 10 bands): from 4 s (75 irreducible k-points) to 6 s (432 irreducible k-points) on 4 vCPUs (AMD EPYC), summing to 15 s.", "Together these used 33 vCPU-minutes."]}}